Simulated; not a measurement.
{"formula": "RbEuGaTe3", "space_group": "Cmcm", "property": "magnetic ground state among collinear orders", "method": {"name": "r²SCAN+rVV10", "program": "dft", "known_error": "On compounds whose moments are Eu's in our tests, it told rightly whether a magnet has a net moment or is an antiferromagnet in 40 of 65, gave a net moment to 25 of the 51 antiferromagnets, and gave moments to all 6 that have no magnetic order. Its competing phases and elements may have used any of our builds. Put on one zero, their energies agreed within 0.13 meV per atom in nine of ten, but about one magnetic run in fifty ended in another state."}, "notes": ["The moments are spins alone, and a site's is that within a sphere whose radius is about 0.4 of its atom's shortest bond.", "The values with spin–orbit coupling rest on a further run, with no atom moved and the spins started along c. All the others leave it out.", "r²SCAN can make the volume of a compound of divalent Eu 5% too small."], "caution": "Some of these results are doubtful; see the notes after them.", "values": {"magnetic_order": "antiferromagnetic", "kind_of_order_is_decided_in_this_method": false, "net_moment_μB_per_formula_unit": 0.0, "site_moments_μB": {"Eu": [6.82, -6.82]}, "with_spin_orbit": {"sizes_of_spin_moments_μB": {"Eu": 6.78}}, "without_it_on_the_same_k_points": {"sizes_of_spin_moments_μB": {"Eu": 6.82}}, "list_of_orders": [{"order": "spins opposed in none of the Eu–Eu pairs at 4.52 Å, all at 6.14 Å and all at 8.22 Å", "energy_meV_per_magnetic_atom": -0.7}, {"order": "the ground state's order (spins opposed in none of the Eu–Eu pairs at 4.52 Å, all at 6.14 Å and none at 8.22 Å)", "energy_meV_per_magnetic_atom": -0.7}, {"order": "parallel spins", "energy_meV_per_magnetic_atom": 0}, {"order": "spins opposed in none of the Eu–Eu pairs at 4.52 Å, half at 6.14 Å and none at 8.22 Å", "energy_meV_per_magnetic_atom": 0.3}]}, "structure": {"cell": {"a": 4.521, "b": 15.811, "c": 12.278}, "sites": [["Rb", "4c", 0, 0.2577, 0.25], ["Eu", "4a", 0, 0, 0], ["Ga", "4c", 0, 0.5449, 0.25], ["Te", "4c", 0, 0.9411, 0.25], ["Te", "8f", 0, 0.3643, 0.5728]], "relaxed_in": "r²SCAN+rVV10", "starting_structure": "a calculated one from the Open Quantum Materials Database"}, "ground_state": {"method": "r²SCAN+rVV10", "program": "dft", "energy_above_hull_meV_per_atom": 47}, "notes_on_the_results": {"notes": ["By their coarse meshes of k-points, the list's energies can be several meV off.", "The magnetic order is undecided, since the lowest states are too close to rank with confidence. One of them has a net moment of 6.9 μB per formula unit, and the values are for another. Spins are parallel out to 4.52 Å, and opposed in all of the Eu–Eu pairs at 6.14 Å and in all at 7.62 Å. The spins form alternating (001) layers, 6.1 Å apart. The pairs that Te bridges at over 140° are Eu–Te–Eu at 6.14 Å (146°), all opposed.", "This is the lowest state found from nine collinear starts. The list's distances and energies, per Eu, are from rougher runs with fewer k-points, on the structure relaxed from parallel spins. With the full k-points, and relaxed only where that promised a gain, this state lies 1.3 meV per Eu below parallel spins. Relaxing this order promised next to no gain, so its structure is the one to which the parallel start relaxed. The order that is lowest in the list has no final run to set against this one, so the pattern of the opposed spins is in doubt. The list leaves out further states, from +0.5 up.", "r²SCAN puts europium's filled 4f states too high, which often closes a gap. In that functional the crystal's electrons nearly fill whole bands, so the real one may well be a semiconductor.", "Spin–orbit coupling takes the ground state's density of states at the Fermi level from 0.45 to 1.00 per eV per atom. So large a change may come from a sharp peak, and is then unreliable.", "r²SCAN+rVV10 can choose the wrong magnetic order in a metal."]}}